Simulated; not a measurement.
{"material": "In₂Se₃-oct on SiH", "family": "stacked monolayers of unlike semiconductors", "design": {"first": "SiH", "second": "In2Se3-oct"}, "what": "The band offsets of one monolayer on another. The barrier for an electron is the second sheet's conduction edge less the first's, and for a hole the first's valence edge less the second's. Where a sheet's two faces are of different elements, the one named last faces the other sheet. A polar sheet's free structure may be given either way up. No sheet's stability was tested. Structures are Cartesian, in Å.", "method": "Each free sheet is relaxed in r²SCAN+rVV10 within its structure type, after a rough relaxation in PBEsol. Its band edges against the vacuum are HSE06's, with r²SCAN's shift by spin–orbit coupling. A slightly strained common cell, relaxed in r²SCAN+rVV10, adds the dipole that joining makes. It stands for a twisted or incommensurate stack, on which the spacing and binding depend. The sheets' mixing of states and screening of each other are left out, as are excitons, and an alloy is one ordered cell. All is in VASP, without spin polarisation.", "check_against_measurements": {"summary": "No barrier for electrons was scored against a measurement in this family. Five between dichalcogenides of Mo, W or Pt were missed by 0.07 eV on average (Baranowski 2017, Li 2021, Catanzaro 2023, Zhao 2024, Zhang 2025). The one that was found for another sheet, from MoS₂ into BN, is converted from two measurements for holes that disagree (Xing 2020, Huberich 2026), and the calculation is 1.3 eV under their mean. The barrier for holes failed its check, mostly through doubtful measurements that it missed by up to 2.8 eV, as from WSe₂ into SnS₂ (Zribi 2019). It was 0.4 to 0.5 eV too small into BN from three dichalcogenides (Ulstrup 2019, Sushko 2020, Magorrian 2022), and 0.4 too large from MoSe₂ into PbI₂ (Xiao 2020). From WS₂ into GaS it is 0.97 eV, against 0.58 for stoichiometric GaS and 0.92 for a sulphur-poor film (Lu 2021). The least change below is a guess from those misses. No binding energy was checked.", "properties": {"barrier for electrons": {"bar": "unchecked", "least_change_taken_as_resolved": "0.6 eV"}}, "failed": {"barrier for holes": "an error in a change of 1.12 eV, against a bar of 0.35 and 1.07 for predicting no change, mostly through three doubtful measurements among nine"}}, "caution": "Some of these results are doubtful; see the notes after them.", "first": {"name": "SiH", "formula": "SiH", "structure_type": "a honeycomb capped on both sides", "edges_against_the_facing_vacuum_eV": {"r2SCAN": {"valence": -5.288, "conduction": -2.831}, "HSE06": {"valence": -5.566, "conduction": -2.642}, "HSE06_with_spin_orbit_shift": {"valence": -5.55, "conduction": -2.643}}, "edges_in_this_cell's_zone": ["Γ", "M"], "gap_eV": 2.907, "least_direct_gap_eV": 3.195, "vacuum_rise_from_far_to_facing_side_eV": -0.0, "before_relaxing": {"symbols": ["H", "Si", "Si", "H"], "cell": [[3.7074, 0.0, 0.0], [-1.8537, 3.210703, 0.0], [0.0, 0.0, 17.428893]], "positions": [[0.0, 0.0, 7.0], [0.0, 0.0, 8.42], [-0.0, 2.140468, 9.008893], [-0.0, 2.140468, 10.428893]]}, "relaxed": {"symbols": ["H", "Si", "Si", "H"], "cell": [[3.856507, 0.0, 0.0], [-1.928253, 3.339833, 0.0], [0.0, 0.0, 17.708693]], "positions": [[0.0, 0.0, 7.0], [0.0, 0.0, 8.491607], [0.0, 2.226555, 9.217086], [0.0, 2.226555, 10.708693]]}}, "second": {"name": "In2Se3-oct", "formula": "In2Se3", "structure_type": "the polar α form, whose octahedral In is nearer the other sheet for oct, and whose tetrahedral In for tet", "edges_against_the_facing_vacuum_eV": {"r2SCAN": {"valence": -6.705, "conduction": -5.499}, "HSE06": {"valence": -6.989, "conduction": -5.432}, "HSE06_with_spin_orbit_shift": {"valence": -6.934, "conduction": -5.43}}, "edges_in_this_cell's_zone": ["Γ", "Γ"], "gap_eV": 1.504, "least_direct_gap_eV": 1.504, "vacuum_rise_from_far_to_facing_side_eV": 1.433, "before_relaxing": {"symbols": ["Se", "In", "Se", "In", "Se"], "cell": [[4.0348, 0.0, 0.0], [-2.0174, 3.494239, 0.0], [0.0, 0.0, 20.217328]], "positions": [[0.0, 0.0, 7.0], [0.0, 2.329493, 8.199109], [0.0, 2.329493, 10.819109], [2.0174, 1.164746, 12.018218], [0.0, 0.0, 13.217328]]}, "relaxed": {"symbols": ["Se", "In", "Se", "In", "Se"], "cell": [[4.032916, 0.0, 0.0], [-2.016458, 3.492607, 0.0], [0.0, 0.0, 20.744168]], "positions": [[0.0, 0.0, 7.0], [-0.0, 2.328405, 8.237844], [-0.0, 2.328405, 10.748834], [2.016458, 1.164202, 12.42927], [0.0, 0.0, 13.744168]]}}, "alignment": "type II, with electrons in In₂Se₃-oct and holes in SiH, 0.32 eV apart", "barriers_from_first_into_second_eV": {"electron": -2.582, "hole": 1.179}, "stack": {"principal_strains": [[0.0024, 0.0024], [-0.0023, -0.0023]], "spacing_A": 2.716, "rigid_binding_meV_per_A2": 8.3, "rise_of_second_sheet_by_the_dipole_eV": 0.205, "before_relaxing": {"symbols": ["H", "Si", "Si", "H", "H", "Si", "Si", "H", "H", "Si", "Si", "H", "H", "Si", "Si", "H", "H", "Si", "Si", "H", "H", "Si", "Si", "H", "H", "Si", "Si", "H", "H", "Si", "Si", "H", "H", "Si", "Si", "H", "H", "Si", "Si", "H", "H", "Si", "Si", "H", "H", "Si", "Si", "H", "H", "Si", "Si", "H", "Se", "In", "Se", "In", "Se", "Se", "In", "Se", "In", "Se", "Se", "In", "Se", "In", "Se", "Se", "In", "Se", "In", "Se", "Se", "In", "Se", "In", "Se", "Se", "In", "Se", "In", "Se", "Se", "In", "Se", "In", "Se", "Se", "In", "Se", "In", "Se", "Se", "In", "Se", "In", "Se", "Se", "In", "Se", "In", "Se", "Se", "In", "Se", "In", "Se", "Se", "In", "Se", "In", "Se"], "cell": [[13.93767, 0.0, 0.0], [-6.968834, 12.070377, 0.0], [0.0, 0.0, 27.170861]], "positions": [[-3.216384, 11.141886, 7.0], [-3.216384, 11.141886, 8.491607], [-1.608192, 9.594402, 9.217086], [-1.608192, 9.594402, 10.708693], [0.536065, 10.213396, 7.0], [0.536065, 10.213396, 8.491607], [2.144258, 8.665912, 9.217086], [2.144258, 8.665912, 10.708693], [4.288515, 9.284905, 7.0], [4.288515, 9.284905, 8.491607], [5.896707, 7.737421, 9.217086], [5.896707, 7.737421, 10.708693], [8.040964, 8.356415, 7.0], [8.040964, 8.356415, 8.491607], [9.649157, 6.808931, 9.217086], [9.649157, 6.808931, 10.708693], [-2.144256, 7.427924, 7.0], [-2.144256, 7.427924, 8.491607], [-0.536064, 5.88044, 9.217086], [-0.536064, 5.88044, 10.708693], [1.608193, 6.499434, 7.0], [1.608193, 6.499434, 8.491607], [3.216386, 4.95195, 9.217086], [3.216386, 4.95195, 10.708693], [5.360643, 5.570943, 7.0], [5.360643, 5.570943, 8.491607], [6.968835, 4.023459, 9.217086], [6.968835, 4.023459, 10.708693], [9.113092, 4.642453, 7.0], [9.113092, 4.642453, 8.491607], [10.721285, 3.094969, 9.217086], [10.721285, 3.094969, 10.708693], [-1.072128, 3.713962, 7.0], [-1.072128, 3.713962, 8.491607], [0.536064, 2.166478, 9.217086], [0.536064, 2.166478, 10.708693], [2.680321, 2.785472, 7.0], [2.680321, 2.785472, 8.491607], [4.288514, 1.237988, 9.217086], [4.288514, 1.237988, 10.708693], [6.432771, 1.856981, 7.0], [6.432771, 1.856981, 8.491607], [8.040963, 0.309497, 9.217086], [8.040963, 0.309497, 10.708693], [10.18522, 0.928491, 7.0], [10.18522, 0.928491, 8.491607], [4.824579, 11.451383, 9.217086], [4.824579, 11.451383, 10.708693], [0.0, 0.0, 7.0], [0.0, 0.0, 8.491607], [-5.360641, 10.522893, 9.217086], [-5.360641, 10.522893, 10.708693], [3.794418, 10.228647, 20.170861], [4.955891, 8.216917, 18.933017], [4.955891, 8.216917, 16.422027], [2.632946, 8.216918, 14.741591], [3.794418, 10.228647, 13.426693], [7.278836, 8.216918, 20.170861], [8.440308, 6.205188, 18.933017], [8.440308, 6.205188, 16.422027], [6.117363, 6.205189, 14.741591], [7.278836, 8.216918, 13.426693], [-3.174417, 10.228647, 20.170861], [-2.012944, 8.216917, 18.933017], [-2.012944, 8.216917, 16.422027], [-4.335889, 8.216918, 14.741591], [-3.174417, 10.228647, 13.426693], [0.310001, 8.216918, 20.170861], [1.471473, 6.205188, 18.933017], [1.471473, 6.205188, 16.422027], [-0.851472, 6.205189, 14.741591], [0.310001, 8.216918, 13.426693], [3.794418, 6.205188, 20.170861], [4.955891, 4.193459, 18.933017], [4.955891, 4.193459, 16.422027], [2.632945, 4.193459, 14.741591], [3.794418, 6.205188, 13.426693], [7.278835, 4.193459, 20.170861], [8.440308, 2.181729, 18.933017], [8.440308, 2.181729, 16.422027], [6.117363, 2.18173, 14.741591], [7.278835, 4.193459, 13.426693], [10.763253, 2.181729, 20.170861], [11.924725, 0.17, 18.933017], [11.924725, 0.17, 16.422027], [9.60178, 0.17, 14.741591], [10.763253, 2.181729, 13.426693], [-3.174417, 6.205188, 20.170861], [-2.012944, 4.193459, 18.933017], [-2.012944, 4.193459, 16.422027], [9.60178, 4.193459, 14.741591], [-3.174417, 6.205188, 13.426693], [0.31, 4.193459, 20.170861], [1.471473, 2.181729, 18.933017], [1.471473, 2.181729, 16.422027], [-0.851472, 2.18173, 14.741591], [0.31, 4.193459, 13.426693], [3.794418, 2.181729, 20.170861], [4.95589, 0.17, 18.933017], [4.95589, 0.17, 16.422027], [2.632945, 0.17, 14.741591], [3.794418, 2.181729, 13.426693], [7.278835, 0.17, 20.170861], [1.471474, 10.228647, 18.933017], [1.471474, 10.228647, 16.422027], [-0.851472, 10.228647, 14.741591], [7.278835, 0.17, 13.426693], [0.31, 0.17, 20.170861], [-5.497361, 10.228647, 18.933017], [-5.497361, 10.228647, 16.422027], [6.117363, 10.228647, 14.741591], [0.31, 0.17, 13.426693]]}, "relaxed": {"symbols": ["H", "Si", "Si", "H", "H", "Si", "Si", "H", "H", "Si", "Si", "H", "H", "Si", "Si", "H", "H", "Si", "Si", "H", "H", "Si", "Si", "H", "H", "Si", "Si", "H", "H", "Si", "Si", "H", "H", "Si", "Si", "H", "H", "Si", "Si", "H", "H", "Si", "Si", "H", "H", "Si", "Si", "H", "H", "Si", "Si", "H", "Se", "In", "Se", "In", "Se", "Se", "In", "Se", "In", "Se", "Se", "In", "Se", "In", "Se", "Se", "In", "Se", "In", "Se", "Se", "In", "Se", "In", "Se", "Se", "In", "Se", "In", "Se", "Se", "In", "Se", "In", "Se", "Se", "In", "Se", "In", "Se", "Se", "In", "Se", "In", "Se", "Se", "In", "Se", "In", "Se", "Se", "In", "Se", "In", "Se", "Se", "In", "Se", "In", "Se"], "cell": [[13.93767, 0.0, 0.0], [-6.968834, 12.070377, 0.0], [0.0, 0.0, 27.176636]], "positions": [[-3.216995, 11.140993, 7.001014], [-3.215815, 11.141064, 8.494182], [-1.606012, 9.594939, 9.217136], [-1.606806, 9.593877, 10.709703], [0.535997, 10.212885, 7.001164], [0.537628, 10.213245, 8.494187], [2.144338, 8.66437, 9.217852], [2.145124, 8.665713, 10.71053], [4.288174, 9.285236, 7.001338], [4.287522, 9.284554, 8.494728], [5.894904, 7.7372, 9.216989], [5.893494, 7.736638, 10.709073], [8.039883, 8.356832, 7.001108], [8.040121, 8.355366, 8.494334], [9.647129, 6.809293, 9.215865], [9.645469, 6.810682, 10.707495], [-2.144909, 7.428005, 7.001504], [-2.145534, 7.429333, 8.494792], [-0.538319, 5.881995, 9.217944], [-0.537296, 5.881593, 10.710723], [1.607703, 6.499333, 7.001695], [1.606906, 6.498194, 8.495213], [3.215649, 4.950453, 9.216619], [3.214498, 4.948804, 10.708442], [5.359198, 5.57155, 7.000607], [5.360241, 5.571641, 8.493193], [6.967452, 4.022692, 9.207014], [6.96625, 4.022264, 10.69726], [9.112939, 4.643139, 7.000241], [9.112871, 4.641826, 8.492536], [10.721146, 3.097036, 9.212879], [10.720785, 3.099152, 10.703952], [-1.071856, 3.714192, 7.001077], [-1.0726, 3.71512, 8.494379], [0.536508, 2.166592, 9.21745], [0.536209, 2.166437, 10.710428], [2.679788, 2.784823, 7.000985], [2.680979, 2.785391, 8.494073], [4.28903, 1.235652, 9.214216], [4.290007, 1.234128, 10.705531], [6.432152, 1.856001, 7.0], [6.431587, 1.856382, 8.492125], [8.042564, 0.310031, 9.211579], [8.044687, 0.310168, 10.702554], [10.185884, 0.928719, 7.000348], [10.184338, 0.929464, 8.492963], [4.824425, 11.453169, 9.216624], [4.825719, 11.45352, 10.709389], [4e-06, -2.3e-05, 7.001808], [-0.000128, 6.8e-05, 8.495361], [-5.361386, 10.521894, 9.218102], [-5.361312, 10.522203, 10.71126], [3.795001, 10.228504, 20.176417], [4.95745, 8.217362, 18.933306], [4.95552, 8.217074, 16.422941], [2.632362, 8.217368, 14.740624], [3.792528, 10.225851, 13.419933], [7.27956, 8.216907, 20.176528], [8.441638, 6.205633, 18.933277], [8.439645, 6.205309, 16.423405], [6.116631, 6.207128, 14.742734], [7.284094, 8.218, 13.420845], [-3.173783, 10.228496, 20.176457], [-2.01192, 8.217312, 18.93329], [-2.013816, 8.216948, 16.422494], [-4.336083, 8.2173, 14.741235], [-3.175704, 10.230598, 13.419452], [0.310631, 8.216771, 20.176145], [1.472801, 6.205383, 18.933239], [1.470932, 6.205041, 16.422132], [-0.850883, 6.205171, 14.740567], [0.308907, 8.216576, 13.418296], [3.795057, 6.205292, 20.176259], [4.957209, 4.193753, 18.93326], [4.955418, 4.193297, 16.42333], [2.632083, 4.194021, 14.741426], [3.797211, 6.209391, 13.4221], [7.279581, 4.19345, 20.176383], [8.441595, 2.181908, 18.933239], [8.439782, 2.181589, 16.423652], [6.115997, 2.181082, 14.744211], [7.282914, 4.195205, 13.435695], [10.764017, 2.181527, 20.176411], [11.926172, 0.170063, 18.933299], [11.92451, 0.169793, 16.423348], [9.602311, 0.168863, 14.742732], [10.763203, 2.174902, 13.428256], [-3.173531, 6.205038, 20.176311], [-2.011705, 4.193465, 18.933271], [-2.013525, 4.193188, 16.422819], [9.603247, 4.193951, 14.743721], [-3.168986, 6.202448, 13.423255], [0.310756, 4.193441, 20.17625], [1.472626, 2.181735, 18.933304], [1.470967, 2.181251, 16.42306], [-0.850025, 2.181352, 14.741287], [0.310954, 4.193221, 13.418756], [3.795051, 2.181873, 20.176477], [4.956822, 0.170323, 18.933319], [4.955032, 0.169814, 16.42335], [2.631891, 0.169043, 14.741268], [3.791951, 2.188236, 13.426252], [7.279343, 0.169811, 20.176351], [1.472781, 10.229005, 18.933291], [1.470979, 10.228687, 16.422701], [-0.852782, 10.226905, 14.741536], [7.272779, 0.1697, 13.430495], [0.31075, 0.17, 20.176636], [-5.496201, 10.229009, 18.933311], [-5.498083, 10.228611, 16.42327], [6.117302, 10.229141, 14.740804], [0.309341, 0.169432, 13.417639]]}}, "notes_on_the_results": {"warnings": ["Whatever its alignment is said to be, the junction has next to no gap, by HSE06's or r²SCAN's edges or at the k-points of the strained stack. Electrons can then cross between the sheets, which the stack's coarse k-mesh counts badly, so the dipole, the barriers and the type of alignment are unreliable."]}, "run_times": ["r²SCAN+rVV10 relaxation of a free sheet in VASP, on 8×8 k-points, 2 runs (4 to 5 atoms): 206 to 721 s each on 16 vCPUs (AMD EPYC).", "r²SCAN and HSE06 bands of a free sheet in VASP, on 12×12 k-points, 2 runs (4 to 5 atoms): 108 to 525 s each on 16 vCPUs (Intel Xeon).", "r²SCAN bands of a free sheet with spin–orbit coupling in VASP, on 24×24 k-points, 2 runs (4 to 5 atoms): 93 to 746 s each on 16 vCPUs (AMD EPYC).", "r²SCAN+rVV10 search for the stack's spacing in VASP, on 2×2 k-points (112 atoms): 2,305 s on 60 vCPUs (Intel Xeon).", "r²SCAN+rVV10 relaxation of the stack in VASP, on 2×2 k-points (112 atoms): 2,343 s on 60 vCPUs (AMD EPYC).", "r²SCAN+rVV10 energy and dipole of the stack in VASP, on 2×2 k-points (112 atoms): 1,412 s on 60 vCPUs (Intel Xeon).", "r²SCAN+rVV10 energy and dipole of the stack's lower sheet in VASP, on 2×2 k-points (52 atoms): 345 s on 60 vCPUs (AMD EPYC).", "r²SCAN+rVV10 energy and dipole of the stack's upper sheet in VASP, on 2×2 k-points (60 atoms): 486 s on 60 vCPUs (Intel Xeon)."]}